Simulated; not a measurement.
{"formula": "Sr3LaMn2W2O12", "space_group": "P1", "property": "Bader charges", "method": {"name": "r²SCAN+U (U = 1.7 eV on Mn and 3 eV on W), with Bader's analysis of the density", "program": "our DFT code", "known_error": "In our tests on over 100 crystals, our DFT code's and VASP's mean charges of an element differed by 0.01 e in the median, and by about 0.3 e at most, in perchlorates, where our DFT code's match a calculation with all the electrons."}, "notes": ["Sites are numbered by element in the order of the structure's list, and are given only where an element's atoms differ by 0.05 e or more.", "A Bader charge is not an oxidation state: in a salt it's usually smaller, and in an alloy it also counts how the atoms share the space.", "Our own script averages the atoms' charges, and gives any maximum of the density on a bond between two like atoms of a non-metal or metalloid to those atoms.", "The values leave out spin–orbit coupling.", "The remaining notes are on the crystal's structure and ground state.", "The gap in r²SCAN+U may be too narrow, but a U on Mo or W can also open a gap in a crystal that is really a metal.", "The magnetic orders were compared without spin–orbit coupling, which is strong on W, and can change which is lowest.", "r²SCAN+U can choose the wrong magnetic order, or give one to a crystal that really has none."], "caution": "The crystal's structure or ground state is in some doubt; see the notes after the results.", "values": {"mean_charges_e": {"Sr": 1.63, "La": 2.16, "Mn": 1.55, "W": 2.99, "O": -1.34}, "charges_of_unlike_sites_e": {"W1": 2.82, "W2": 3.16, "O1": -1.37, "O2": -1.34, "O3": -1.32, "O4": -1.37, "O5": -1.33, "O6": -1.33, "O7": -1.32, "O8": -1.33, "O9": -1.38, "O10": -1.33, "O11": -1.35, "O12": -1.37}, "mean_basin_volumes_Å3": {"Sr": 16.0, "La": 17.9, "Mn": 9.5, "W": 9.0, "O": 13.2}}, "structure": {"cell": {"a": 5.673, "b": 5.705, "c": 8.063, "alpha": 90.16, "beta": 89.86, "gamma": 90.68}, "sites": [["Sr", "1a", 0, 0, 0], ["Sr", "1a", 0.0194, 0.0764, 0.4974], ["Sr", "1a", 0.5084, 0.5668, 0.4946], ["La", "1a", 0.5083, 0.5009, 0.006], ["Mn", "1a", 0.0082, 0.5382, 0.7461], ["Mn", "1a", 0.5085, 0.0341, 0.2504], ["W", "1a", 0.0109, 0.5376, 0.2497], ["W", "1a", 0.5071, 0.0374, 0.7474], ["O", "1a", 0.0924, 0.5533, 0.0033], ["O", "1a", 0.2006, 0.8121, 0.2829], ["O", "1a", 0.2348, 0.8446, 0.7152], ["O", "1a", 0.2915, 0.3341, 0.2784], ["O", "1a", 0.3196, 0.3123, 0.7162], ["O", "1a", 0.4392, 0.0584, 0.9839], ["O", "1a", 0.5809, 0.0219, 0.5167], ["O", "1a", 0.6951, 0.7625, 0.7918], ["O", "1a", 0.7208, 0.7372, 0.2055], ["O", "1a", 0.7765, 0.2385, 0.7888], ["O", "1a", 0.8055, 0.2738, 0.204], ["O", "1a", 0.9426, 0.5202, 0.4909]], "relaxed_in": "r²SCAN+U (U = 1.7 eV on Mn and 3 eV on W)", "starting_structure": "a calculated one from the Materials Project"}, "ground_state": {"method": "r²SCAN+U", "program": "our DFT code", "energy_above_hull_meV_per_atom": 12, "magnetic_order": "antiferromagnetic"}, "notes_on_the_results": {"notes": ["The remaining notes are on the crystal's structure and ground state.", "The lowest calculated mixture of competing phases rests on the fitted energy of W, with which that metal's compounds are usually off by 0.1 eV for each of its atoms, and seldom by over 0.3. Alloys and other metal-rich compounds of W are left out in r²SCAN+U, and one of them might lower the mixture."]}, "run_times": {"this_property": ["Our DFT code, r²SCAN+U single point with Bader charges (40 atoms, 90 k-points, spin-polarised): 4.8 min on 16 vCPUs (AMD EPYC)."]}}